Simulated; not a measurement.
{"formula": "Rb2CaNpO6", "space_group": "Fm-3m", "property": "relaxed structure and formation energy", "method": {"name": "r²SCAN", "program": "dft", "known_error": "On compounds of Pa to Cm in our tests, with or without rVV10, it missed over 50 measured formation enthalpies by 0.07 to 0.08 eV per atom and 147 volumes by 2.2% on average."}, "notes": ["A learned potential took the relaxation's first steps, and DFT finished it. No distortion of lower symmetry was looked for, except any that an order of spins or orbitals brings, so the crystal may be unstable against one.", "The values with spin–orbit coupling rest on a further run, with no atom moved and the spins started along c. All the others leave it out. With Pa to Cm we haven't tested the coupling's effect on the formation energy against measurement, and it can differ much between functionals and between programs.", "The hull is built from a list of measured and predicted phases of these elements, in the same method. Most of those were relaxed by a learned potential and then loosely by DFT, which in a few left the potential's cell as it was.", "In our tests the cohesive energies of Th to Cm missed by up to 1 eV per atom.", "The states at the Fermi level are averaged over about 0.1 eV.", "The formation energy is relative to bcc Rb, fcc Ca, α-Np and O₂ molecules.", "Our list of phases has no other structure of this formula, so none was compared.", "Neptunium has no stable isotope, so this crystal is radioactive.", "Without a U, r²SCAN can turn an insulating oxide or halide with moments into a metal.", "r²SCAN can give a metal moments that are too large, or that the real one lacks, and can choose the wrong order."], "caution": "Some of these results are doubtful; see the notes after them.", "values": {"formation_energy_eV_per_atom": -2.471, "energy_above_hull_meV_per_atom": 90, "cohesive_energy_eV_per_atom": 4.97, "band_gap_eV": 0.0, "states_at_fermi_level_per_eV_per_atom": 0.91, "unenhanced_sommerfeld_coefficient_mJ_per_K2_per_mol_of_atoms": 2.14, "density_g_per_cm3": 5.55, "volume_Å3_per_atom": 16.27, "magnetic_order": "ferromagnetic", "kind_of_order_is_decided_in_this_method": false, "net_moment_μB_per_formula_unit": 1.0, "formation_energy_with_spin_orbit_eV_per_atom": -2.54, "band_gap_with_spin_orbit_eV": 0.0, "states_at_fermi_level_with_spin_orbit_per_eV_per_atom": 0.81, "dimensions_of_bonding": 3, "is_polar": false, "nearest_neighbours_Å": {"Np–O": 1.99, "Ca–O": 2.34, "Rb–O": 3.07}, "neighbours": {"Rb": "12 O at 3.07 Å [RbO₁₂ cuboctahedron]", "Ca": "6 O at 2.34 Å [CaO₆ octahedron]", "Np": "6 O at 1.99 Å [NpO₆ octahedron]", "O": "1 Np at 1.99 Å, 1 Ca at 2.34 Å and 4 Rb at 3.07 Å"}, "shortest_distances_of_other_pairs_Å": {"Rb–Ca": 3.75, "Rb–Np": 3.75}, "lowest_mixture_of_other_formulas": [{"formula": "Rb2NpO4", "space_group": "I4/mmm", "share_of_atoms": 0.467, "formation_energy_eV_per_atom": -2.708, "structure_is_from": "the Materials Project"}, {"formula": "Ca3NpO6", "space_group": "R-3", "share_of_atoms": 0.333, "formation_energy_eV_per_atom": -3.33, "structure_is_by_analogy": true}, {"formula": "RbO2", "space_group": "Immm", "share_of_atoms": 0.2, "formation_energy_eV_per_atom": -0.936, "structure_is_by_analogy": true}], "energy_above_that_mixture_meV_per_atom": 90}, "structure": {"cell": {"a": 8.666}, "sites": [["Rb", "8c", 0.25, 0.25, 0.25], ["Ca", "4a", 0, 0, 0], ["Np", "4b", 0.5, 0.5, 0.5], ["O", "24e", 0.2703, 0, 0]], "relaxed_in": "r²SCAN", "before_relaxation": {"source": "a calculated one from the Alexandria database", "space_group": "Fm-3m", "cell": {"a": 8.778}, "sites": [["Rb", "8c", 0.25, 0.25, 0.25], ["Ca", "4a", 0, 0, 0], ["Np", "4b", 0.5, 0.5, 0.5], ["O", "24e", 0.2706, 0, 0]]}}, "notes_on_the_results": {"notes": ["Through its 6 O, Ca shares corners with 6 Np. Through its 6 O, Np shares corners with 6 Ca. That count leaves out Rb.", "The magnetic order is undecided, since a rougher run with opposed spins, which are slight within the atomic spheres, ended near or below parallel spins and wasn't followed up.", "Spin–orbit coupling takes its largest spin moment from 0.16 to 0.10 μB."]}, "run_times": {"relaxation_and_ground_state": ["The learned potential PET-OMat, first guess at the structure, which DFT may not use (10 atoms): 5 s on 4 vCPUs (AMD EPYC).", "r²SCAN single point, 16 runs: from 6 s (10 atoms, 5×5×5 k-mesh, light settings) to 1.9 min (20 atoms, 64 k-points, spin-polarised, light settings) on 4 vCPUs (Intel Xeon), summing to 11 min.", "r²SCAN relaxation (10 atoms, 6×6×6 k-mesh, spin-polarised, 4 steps): 21 s on 16 vCPUs (Intel Xeon).", "r²SCAN single point with band energies (10 atoms, 8×8×8 k-mesh, bands at 68 k-points, spin-polarised): 13 s on 16 vCPUs (Intel Xeon).", "r²SCAN single point with band energies (10 atoms, 8×8×8 k-mesh, bands at 21 k-points, spin-polarised): 49 s on 4 vCPUs (Intel Xeon).", "r²SCAN single point with density of states (10 atoms, 5×5×5 k-mesh, 10×10×10 k-mesh for the density of states, spin-polarised): 24 s on 4 vCPUs (Intel Xeon).", "r²SCAN+SOC single point with density of states (10 atoms, 5×5×5 k-mesh, 10×10×10 k-mesh for the density of states): 1.8 min on 16 vCPUs (Intel Xeon).", "Together these used 88 vCPU-minutes."]}}